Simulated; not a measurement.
{"material": "ZrO2 with Ge on 6.25% of the cation sites, as a (001) film at +1% biaxial strain", "series": ["Fluorite oxides with 2 Ge on cation sites, in a cell of 32 formula units, as a (001) film at +1% strain: the host changes", "ZrO2 with 2 X on cation sites, in a cell of 32 formula units, as a (001) film at +1% strain: the element X changes", "ZrO2 with 2 Ge on cation sites, in a cell of 32 formula units, as a (001) film: the strain changes"], "method": "Plane-wave PAW DFT in our DFT code, with static nuclei, in a neutral periodic cell of 32 formula units, Zr30Ge2O64. Structures were searched with the learned potential PET-MAD, which also proposed the steps, and relaxed on r²SCAN+rVV10's forces at the k-point (¼, ¼, ¼). Values in r²SCAN, PBEsol and LDA are each relaxed again in that functional, on its own lattice, and HSE06's are single points on the r²SCAN+rVV10 structures. Energies, gaps and charges are taken on four k-points that include Γ, after a search for lower electronic states, which also tries spin in the main method, and in the others if the gap is narrow. A gap is between the last filled and the first empty level there, a defect's included. The smooth cutoff is centred at 570 eV, or 510 eV in HSE06. The film is a bulk cell with no surfaces, whose plane is held at this strain from the same composition's stress-free polar phase (positive is tensile). It can stretch and shear out of that plane. The polar phase's long axis is a, its polar and spacer layers alternate along b, and its polar axis is c. Space groups are those of the pure oxides. The starting state was tested for a plateau by relaxing its atoms further, towards 0.001 eV/Å, and then its cell if they moved, and any fall of over 0.5 meV per formula unit was kept. The reversed states and any minimum on a route weren't tested so. The cations are in one fixed quasi-random arrangement. VASP 6.6.1 repeated the r²SCAN+rVV10 points at (¼, ¼, ¼) and 600 eV. Coordinations are Hoppe's effective ones, with their weighted bond lengths. The dopants' and vacancies' sites aren't searched again in the reversed state, so it can differ in energy. Uniform reversal is a climbing elastic band on which the rows of anions along c are held in step, as is the ions' net shift along a and b. The atoms are otherwise free. A barrier is its top over the starting state. That top wasn't tested for a second unstable direction, so a lower way may lie beside it. The polarisation is half the charge that a reversal moves along c, by Berry phases. Those phases, and the images' and the reversed state's energies, are at (¼, ¼, ¼). The steepest slope is the field along c at which the band's own path would run downhill throughout. Nothing is relaxed in a field, so it only estimates the intrinsic coercive field. Real films switch by nuclei and moving walls, at lower fields. The free path holds no atoms, and its barrier depends on the cell's size. It was searched with PET-MAD, on which its way between the saddles rests. The other methods have only the saddle that is highest in the main one.", "known_errors": ["The checks against measurements give mean differences, for r²SCAN+rVV10 unless another method is named. Our marks were set beforehand. A value's is in brackets, and changes between compositions or stresses have to be within 50% of their size, with 80% going the right way.", "The polarisation by the tetragonal route, against spontaneous ones inferred from Y-doped HfO2 films: 12% off on 3 values (mark 20%). This met our marks.", "That polarisation, against √3 times the remanent one of (111) HfO2 films with Ce, Y or Zr: 2.1 times as large on 5 values (mark 20%); the changes are 46% off; 2 of 2 go the right way. This missed our marks. A remanent value counts only the part of a film that is polar and switches.", "The steepest slope of a uniform reversal's energy against its polarisation, on the route where it's least, against the coercive fields along c of (111) HfO2 films with Ce, Y or Zr: 7.7 times as large on 5 values (mark 50%). This missed our marks. Films switch by nuclei and moving walls.", "Barriers have no measured values. Other dopants weren't checked, nor the effects of vacancies or strain.", "VASP's r²SCAN+rVV10 differs by 4% on 22 barriers (of 74 meV per formula unit on average).", "In undoped crystals, on 24 barriers (of 106 meV per formula unit on average), the differences from the RPA are 5% for r²SCAN+rVV10, 7% for r²SCAN, 5% for PBEsol, 9% for LDA and 12% for HSE06.", "The free path is searched twice, the second time harder, and the lower sound one is kept. ", "Our DFT code warns that the Berry phases' mesh is coarse, but 2×2×4 k-points changed 15 polarisations by 0.3% at most.", "Another quasi-random arrangement of the dopants changed 48 uniform barriers by 11% on average, and 37 meV per formula unit at most."], "doubts": ["Some of these results are doubtful; see the notes after them."], "starting_state": {"r²SCAN+rVV10": {"a_b_c_A": [5.349, 5.093, 5.04], "angles_deg": [90.7, 89.8, 90.0], "volume_per_cation_site_A3": 34.32, "by_element": {"Ge": {"coordination": 5.4, "bond_A": 1.91, "bader_charge_e": 2.51}, "Zr": {"coordination": 6.4, "bond_A": 2.138, "bader_charge_e": 2.69}, "O": {"coordination": 3.1, "bond_A": 2.117, "bader_charge_e": -1.34}}, "mean_anion_shifts_from_fluorite_A": {"tetragonal_along_a": 0.399, "polar_along_c": 0.218, "antipolar_along_c": 0.253}, "mean_stress_in_the_plane_GPa": 3.7}, "gap_eV": {"r²SCAN+rVV10": 4.34, "HSE06": 5.47}}, "uniform_reversal": {"by the tetragonal structure": {"motion": "The threefold oxygens go back through their fluorite sites, and the same layers end polar.", "barrier_meV_per_formula_unit": {"r²SCAN+rVV10": 18.4, "PBEsol": 20.9, "LDA": 22.3, "HSE06": 15.3, "r²SCAN+rVV10 in VASP": 19.7}, "polarisation_uC_per_cm2": {"r²SCAN+rVV10": 39.1, "r²SCAN": 36.0, "PBEsol": 40.9, "LDA": 44.3}, "steepest_slope_as_a_field_there_and_back_MV_per_cm": {"r²SCAN+rVV10": [7.2, 6.5], "PBEsol": [7.5, 7.5], "LDA": [7.8, 6.7]}, "reversed_state's_energy_meV_per_formula_unit": {"r²SCAN+rVV10": 9.9, "r²SCAN": 9.4, "PBEsol": 9.2, "LDA": 9.5}, "no_field": "In r²SCAN the band takes another way, or is too irregular for one.", "r²SCAN+rVV10": {"tetragonal_minimum": "a distorted one, in which only 53% of the Hf and Zr that could have eight bonds keep them", "note": "A structure on the way lies below both polar states, so they're only metastable against it.", "anions'_mean_travel_against_the_cations_A": 0.441, "effective_charge_of_an_anion_over_that_travel_e": -1.9, "images": {"charge_switched_uC_per_cm2": [0.0, 6.0, 11.8, 16.5, 26.7, 35.4, 38.7, 43.3, 50.9, 58.1, 64.3, 72.4, 78.3], "energy_meV_per_formula_unit": [0.0, 3.7, 8.5, 10.2, 3.8, -6.8, -10.5, -5.6, 5.9, 15.4, 18.8, 13.7, 9.9], "largest_force_left_eV_per_A": 0.03}}, "top": {"r²SCAN+rVV10": {"a_b_c_A": [5.349, 5.093, 5.052], "angles_deg": [89.8, 88.9, 90.0], "volume_per_cation_site_A3": 34.39, "by_element": {"Ge": {"coordination": 4.1, "bond_A": 1.83, "bader_charge_e": 2.49}, "Zr": {"coordination": 6.1, "bond_A": 2.127, "bader_charge_e": 2.69}, "O": {"coordination": 2.9, "bond_A": 2.098, "bader_charge_e": -1.34}}, "mean_anion_shifts_from_fluorite_A": {"tetragonal_along_a": 0.377, "polar_along_c": -0.141, "antipolar_along_c": -0.15}, "mean_stress_in_the_plane_GPa": 2.8}, "gap_eV": {"r²SCAN+rVV10": 4.49, "HSE06": 5.62}}}, "with the layers changing roles": {"motion": "The spacer layers turn polar as the polar ones turn into spacers. Halfway is the Pbcn structure, or the tetragonal one where the antipolar shift vanishes.", "barrier_meV_per_formula_unit": {"r²SCAN+rVV10": 12.1, "LDA": 15.2, "HSE06": 8.6, "r²SCAN+rVV10 in VASP": 12.7}, "polarisation_uC_per_cm2": {"r²SCAN+rVV10": 38.7, "r²SCAN": 35.6, "PBEsol": 40.4, "LDA": 43.8}, "steepest_slope_as_a_field_there_and_back_MV_per_cm": {"r²SCAN+rVV10": [5.2, 6.3], "LDA": [4.9, 5.0]}, "reversed_state's_energy_meV_per_formula_unit": {"r²SCAN+rVV10": 0.0, "r²SCAN": 0.0, "PBEsol": 0.0, "LDA": 0.0}, "no_field": "In r²SCAN and PBEsol the band takes another way, or is too irregular for one.", "antipolar_shift_near_halfway_A": {"r²SCAN+rVV10": 0.09, "r²SCAN": 0.24, "PBEsol": 0.26, "LDA": 0.04}, "r²SCAN+rVV10": {"anions'_mean_travel_against_the_cations_A": 0.436, "effective_charge_of_an_anion_over_that_travel_e": -1.9, "images": {"charge_switched_uC_per_cm2": [0.0, 2.8, 5.3, 8.4, 11.4, 14.5, 17.9, 21.2, 24.1, 27.9, 34.0, 38.9, 37.2, 41.9, 46.0, 49.4, 52.7, 56.0, 59.4, 62.6, 65.8, 68.8, 71.7, 74.5, 77.3], "energy_meV_per_formula_unit": [0.0, 0.9, 2.9, 5.6, 8.1, 10.1, 11.6, 12.0, 11.7, 9.8, 3.1, 3.8, 1.8, 5.8, 7.5, 9.9, 11.6, 12.2, 11.8, 10.4, 8.4, 5.7, 3.1, 1.0, 0.0], "largest_force_left_eV_per_A": 0.08}}, "top": {"r²SCAN+rVV10": {"a_b_c_A": [5.349, 5.093, 5.056], "angles_deg": [90.7, 87.5, 90.0], "volume_per_cation_site_A3": 34.39, "by_element": {"Ge": {"coordination": 4.7, "bond_A": 1.868, "bader_charge_e": 2.51}, "Zr": {"coordination": 6.0, "bond_A": 2.124, "bader_charge_e": 2.69}, "O": {"coordination": 2.9, "bond_A": 2.101, "bader_charge_e": -1.34}}, "mean_anion_shifts_from_fluorite_A": {"tetragonal_along_a": 0.373, "polar_along_c": -0.096, "antipolar_along_c": 0.141}, "mean_stress_in_the_plane_GPa": 2.6}, "gap_eV": {"r²SCAN+rVV10": 4.58, "HSE06": 5.71}}}, "across the cation planes": {"motion": "The threefold oxygens go on through a plane of cations, by the Pbcm structure. That moves charge the opposite way to the other two routes.", "barrier_meV_per_formula_unit": {"r²SCAN+rVV10": 167.1, "r²SCAN": 191.5, "PBEsol": 163.1, "LDA": 146.8, "HSE06": 215.6, "r²SCAN+rVV10 in VASP": 166.2}, "polarisation_uC_per_cm2": {"r²SCAN+rVV10": 79.0, "r²SCAN": 81.3, "PBEsol": 77.9, "LDA": 76.4}, "steepest_slope_as_a_field_there_and_back_MV_per_cm": {"r²SCAN+rVV10": [18.1, 18.1], "r²SCAN": [19.4, 19.5], "PBEsol": [17.8, 17.9], "LDA": [17.3, 17.4]}, "reversed_state's_energy_meV_per_formula_unit": {"r²SCAN+rVV10": 0.3, "r²SCAN": 0.2, "PBEsol": 0.3, "LDA": 0.4}, "r²SCAN+rVV10": {"anions'_mean_travel_against_the_cations_A": 0.824, "effective_charge_of_an_anion_over_that_travel_e": -2.05, "images": {"charge_switched_uC_per_cm2": [0.0, 9.4, 21.5, 37.4, 56.7, 78.9, 100.9, 120.3, 136.7, 148.7, 158.0], "energy_meV_per_formula_unit": [0.0, 10.0, 47.4, 104.4, 146.7, 167.2, 147.3, 105.7, 47.3, 10.1, 0.3], "largest_force_left_eV_per_A": 0.03}}, "top": {"r²SCAN+rVV10": {"a_b_c_A": [5.349, 5.093, 4.883], "volume_per_cation_site_A3": 33.25, "by_element": {"Ge": {"coordination": 5.8, "bond_A": 1.966, "bader_charge_e": 2.45}, "Zr": {"coordination": 6.4, "bond_A": 2.154, "bader_charge_e": 2.68}, "O": {"coordination": 3.1, "bond_A": 2.126, "bader_charge_e": -1.33}}, "mean_anion_shifts_from_fluorite_A": {"tetragonal_along_a": 0.368, "polar_along_c": 0.61, "antipolar_along_c": 0.61}, "mean_stress_in_the_plane_GPa": 8.2}, "gap_eV": {"r²SCAN+rVV10": 3.77, "HSE06": 4.88}}}}, "easiest_uniform_route": {"r²SCAN+rVV10": "with the layers changing roles", "LDA": "with the layers changing roles", "HSE06": "with the layers changing roles", "r²SCAN+rVV10 in VASP": "with the layers changing roles"}, "lowest_free_path_found": {"search": "PET-MAD relaxed 14 paths, towards 3 reversed states. The one that was kept, by its r²SCAN+rVV10 top, began as the route with the layers changing roles, taken as a moving front. It has 3 high summits in PET-MAD, of which r²SCAN+rVV10 refined 1.", "barrier_meV_per_formula_unit": {"r²SCAN+rVV10": 5.8, "r²SCAN": 2.7, "PBEsol": 8.1, "LDA": 8.2, "HSE06": 4.6, "r²SCAN+rVV10 in VASP": 6.7}, "PET-MAD": {"deepest_well_on_the_way_under_both_polar_states_meV_per_formula_unit": 8}, "r²SCAN+rVV10": {"barrier_eV_per_cell": 0.19, "barrier_over_the_lowest_uniform_one": 0.48, "rows_of_oxygen_at_the_top": {"under a fifth of the way": 8, "on their way": 7, "over four fifths of the way": 1}}, "top": {"r²SCAN+rVV10": {"a_b_c_A": [5.349, 5.093, 5.054], "angles_deg": [90.6, 88.2, 90.0], "volume_per_cation_site_A3": 34.4, "by_element": {"Ge": {"coordination": 4.8, "bond_A": 1.851, "bader_charge_e": 2.51}, "Zr": {"coordination": 6.1, "bond_A": 2.128, "bader_charge_e": 2.69}, "O": {"coordination": 2.9, "bond_A": 2.1, "bader_charge_e": -1.34}}, "mean_anion_shifts_from_fluorite_A": {"tetragonal_along_a": 0.37, "polar_along_c": 0.114, "antipolar_along_c": 0.134}, "mean_stress_in_the_plane_GPa": 3.4}, "gap_eV": {"r²SCAN+rVV10": 4.53, "HSE06": 5.65}}}, "changes": {"from": "ZrO2 with Ge on 6.25% of the cation sites, as a (001) film at 0% biaxial strain", "the barrier to uniform reversal by the tetragonal structure, in meV per formula unit": {"r²SCAN+rVV10": -3.3, "PBEsol": -2.4, "LDA": -0.4, "HSE06": -3.3, "methods_agree_on_the_sign": "too close to tell among these, but there is no value in r²SCAN"}, "the barrier to uniform reversal with the layers changing roles, in meV per formula unit": {"r²SCAN+rVV10": -3.7, "HSE06": -6.3, "methods_agree_on_the_sign": "too close to tell among these, but there is no value in r²SCAN and PBEsol"}, "the barrier to uniform reversal across the cation planes, in meV per formula unit": {"r²SCAN+rVV10": 16.4, "r²SCAN": 20.0, "PBEsol": 13.7, "LDA": 8.4, "HSE06": 21.2, "methods_agree_on_the_sign": "yes"}, "the barrier on the lowest free path found, in meV per formula unit": {"r²SCAN+rVV10": -0.7, "r²SCAN": -3.3, "PBEsol": -1.3, "LDA": 0.8, "HSE06": -1.1, "methods_agree_on_the_sign": "too close to tell"}, "the polarisation that reverses by the tetragonal structure, in μC/cm²": {"r²SCAN+rVV10": -4.3, "r²SCAN": -4.6, "PBEsol": -4.1, "LDA": -3.5, "methods_agree_on_the_sign": "yes"}, "the polarisation that reverses across the cation planes, in μC/cm²": {"r²SCAN+rVV10": 1.8, "r²SCAN": 2.0, "PBEsol": 1.8, "LDA": 1.0, "methods_agree_on_the_sign": "yes"}}, "r²SCAN+rVV10_structure_at_the_top_with_the_layers_changing_roles": {"cell_A": [[10.698, 0.0, 0.0], [0.0, 10.185, 0.0], [0.449, -0.127, 10.101]], "fractional_positions": {"Ge": "0.0168 0.9881 0.0080; 0.2262 0.5202 0.2737", "Zr": "0.0157 0.9906 0.5257; 0.9861 0.2275 0.2485; 0.9924 0.2490 0.7688; 0.0060 0.4855 0.0212; 0.0133 0.4913 0.5173; 0.9850 0.7478 0.2641; 0.9959 0.7525 0.7750; 0.2317 0.0114 0.2683; 0.2457 0.0061 0.7694; 0.2578 0.2748 0.0376; 0.2652 0.2639 0.5205; 0.2377 0.5016 0.7716; 0.2588 0.7625 0.0237; 0.2603 0.7552 0.5182; 0.5009 0.9994 0.0255; 0.5100 0.9868 0.5265; 0.5014 0.2438 0.2755; 0.4843 0.2559 0.7765; 0.5044 0.5031 0.0302; 0.5192 0.4882 0.5268; 0.4982 0.7427 0.2737; 0.4890 0.7492 0.7691; 0.7379 0.9927 0.2667; 0.7382 0.0059 0.7665; 0.7430 0.2536 0.0137; 0.7690 0.2557 0.5198; 0.7473 0.4999 0.2638; 0.7440 0.5005 0.7710; 0.7480 0.7584 0.0184; 0.7675 0.7574 0.5281", "O": "0.1533 0.1267 0.1258; 0.0811 0.1163 0.3755; 0.1654 0.1136 0.6235; 0.0691 0.0969 0.8734; 0.0963 0.3696 0.1484; 0.1798 0.3966 0.3969; 0.1067 0.3652 0.6419; 0.1458 0.3638 0.8950; 0.1647 0.6191 0.1355; 0.0845 0.6138 0.3696; 0.1673 0.6105 0.6234; 0.0822 0.6107 0.8793; 0.0834 0.8820 0.1372; 0.1542 0.8720 0.3941; 0.1094 0.8658 0.6474; 0.1524 0.8722 0.8976; 0.4083 0.1596 0.1207; 0.3335 0.1352 0.3740; 0.4136 0.1343 0.6311; 0.3239 0.1491 0.8787; 0.3372 0.4184 0.1655; 0.4230 0.3588 0.4176; 0.3570 0.3829 0.6571; 0.3951 0.3877 0.9097; 0.4194 0.6656 0.1091; 0.3293 0.6301 0.3600; 0.4176 0.6387 0.6175; 0.3297 0.6446 0.8703; 0.3421 0.9027 0.1398; 0.4056 0.8688 0.4006; 0.3552 0.8804 0.6460; 0.4011 0.8876 0.8932; 0.6546 0.1169 0.1294; 0.5807 0.0980 0.3730; 0.6672 0.1057 0.6151; 0.5809 0.1214 0.8787; 0.5963 0.3733 0.1491; 0.6666 0.3649 0.3951; 0.6097 0.3620 0.6509; 0.6444 0.3780 0.9000; 0.6587 0.6144 0.1260; 0.5837 0.5975 0.3684; 0.6693 0.6080 0.6216; 0.5841 0.6176 0.8753; 0.5926 0.8752 0.1491; 0.6540 0.8588 0.3991; 0.6079 0.8651 0.6506; 0.6502 0.8812 0.9014; 0.9111 0.0941 0.1108; 0.8308 0.1360 0.3623; 0.9164 0.1397 0.6184; 0.8261 0.1514 0.8610; 0.8475 0.3558 0.1455; 0.9200 0.3675 0.3937; 0.8591 0.3855 0.6445; 0.8955 0.3864 0.8932; 0.9054 0.6129 0.1339; 0.8356 0.6326 0.3796; 0.9215 0.6423 0.6231; 0.8328 0.6483 0.8689; 0.8324 0.8462 0.1676; 0.9053 0.8778 0.4038; 0.8605 0.8841 0.6577; 0.9084 0.8849 0.9179"}}, "notes_on_the_results": {"doubts": ["In r²SCAN the band by the tetragonal structure settled on another way than in r²SCAN+rVV10, so its top (16.0 meV per formula unit) isn't counted as this route's barrier.", "In r²SCAN the band with the layers changing roles settled on another way than in r²SCAN+rVV10, so its top (6.0 meV per formula unit) isn't counted as this route's barrier.", "In PBEsol the band with the layers changing roles settled on another way than in r²SCAN+rVV10, so its top (10.5 meV per formula unit) isn't counted as this route's barrier."]}, "run_times": ["tighter r²SCAN+rVV10 relaxations of the phases in our DFT code, 6 runs (96 atoms): 49 to 106 s each on 8 vCPUs (AMD EPYC, Intel Xeon).", "one route's r²SCAN+rVV10 relaxations and elastic bands in our DFT code, with starts and steps from PET-MAD, 4 runs (96 atoms): 1,063 to 3,897 s each on 8 vCPUs (Intel Xeon).", "a search for paths with PET-MAD, and its r²SCAN+rVV10 saddles in our DFT code, 2 runs (96 atoms): 976 to 1,937 s each on 16 vCPUs (AMD EPYC, Intel Xeon).", "r²SCAN+rVV10 single points in our DFT code, with a search for lower electronic states and Bader charges (96 atoms): 3,517 s on 8 vCPUs (Intel Xeon).", "the phases, bands and saddle relaxed again in r²SCAN, in our DFT code, with steps from PET-MAD (96 atoms): 6,432 s on 8 vCPUs (Intel Xeon).", "tighter r²SCAN relaxations of the phases in our DFT code (96 atoms): 239 s on 8 vCPUs (Intel Xeon).", "r²SCAN single points in our DFT code, with a search for lower electronic states (96 atoms): 531 s on 8 vCPUs (AMD EPYC).", "the phases, bands and saddle relaxed again in PBEsol, in our DFT code, with steps from PET-MAD (96 atoms): 6,280 s on 8 vCPUs (Intel Xeon).", "tighter PBEsol relaxations of the phases in our DFT code (96 atoms): 250 s on 8 vCPUs (Intel Xeon).", "PBEsol single points in our DFT code, with a search for lower electronic states (96 atoms): 104 s on 8 vCPUs (AMD EPYC).", "the phases, bands and saddle relaxed again in LDA, in our DFT code, with steps from PET-MAD (96 atoms): 1,181 s on 8 vCPUs (Intel Xeon).", "tighter LDA relaxations of the phases in our DFT code (96 atoms): 410 s on 8 vCPUs (Intel Xeon).", "LDA single points in our DFT code, with a search for lower electronic states (96 atoms): 257 s on 8 vCPUs (Intel Xeon).", "HSE06 single points in our DFT code, with a search for lower electronic states (96 atoms): 1,536 s on 16 vCPUs (AMD EPYC).", "r²SCAN+rVV10 single points in our DFT code, with a search for lower electronic states and Berry phases (96 atoms): 2,121 s on 8 vCPUs (Intel Xeon).", "r²SCAN single points in our DFT code, with a search for lower electronic states and Berry phases (96 atoms): 3,810 s on 8 vCPUs (Intel Xeon).", "PBEsol single points in our DFT code, with a search for lower electronic states and Berry phases (96 atoms): 651 s on 8 vCPUs (Intel Xeon).", "LDA single points in our DFT code, with a search for lower electronic states and Berry phases (96 atoms): 791 s on 8 vCPUs (Intel Xeon)."]}